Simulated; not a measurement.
{"formula": "Sc3Au2Zn2", "space_group": "Cmmm", "property": "Bader charges", "method": {"name": "r²SCAN, with Bader's analysis of the density", "program": "our DFT code", "known_error": "In our tests on over 100 crystals, our DFT code's and VASP's mean charges of an element differed by 0.01 e in the median, and by about 0.3 e at most, in perchlorates, where our DFT code's match a calculation with all the electrons."}, "notes": ["A Bader charge is not an oxidation state: in a salt it's usually smaller, and in an alloy it also counts how the atoms share the space.", "Our own script averages the atoms' charges, and gives any maximum of the density on a bond between two like atoms of a non-metal or metalloid to those atoms.", "Electrons between the atoms, as in an electride, count as an atom's unless the density has a maximum there.", "The values leave out spin–orbit coupling."], "values": {"mean_charges_e": {"Sc": 1.55, "Au": -1.63, "Zn": -0.7}, "mean_basin_volumes_Å3": {"Sc": 11.6, "Au": 28.2, "Zn": 18.3}}, "structure": {"cell": {"a": 4.039, "b": 19.349, "c": 3.275}, "sites": [["Sc", "2a", 0, 0, 0], ["Sc", "4i", 0, 0.1585, 0], ["Au", "4j", 0, 0.4224, 0.5], ["Zn", "4j", 0, 0.284, 0.5]], "relaxed_in": "r²SCAN", "starting_structure": "a calculated one from the Alexandria database"}, "ground_state": {"method": "r²SCAN", "program": "our DFT code", "energy_above_hull_meV_per_atom": 98, "magnetic_order": "none"}, "run_times": {"this_property": ["Our DFT code, r²SCAN single point with Bader charges (7 atoms, 720 k-points): 44 s on 4 vCPUs (Intel Xeon)."]}}